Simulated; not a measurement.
{"formula": "TbPdAl", "space_group": "Pnma", "property": "electric field gradients and quadrupole couplings", "method": {"name": "r²SCAN", "program": "our DFT code", "known_error": "In our tests on 74 crystals, 83 quadrupole couplings of various elements lay typically 10% from the measured ones, and within 25% four times in five, though small ones can be far off."}, "notes": ["The gradients are for atoms at rest. Vzz is the tensor's principal value of largest size. A coupling is the size of eQVzz/h, for the isotope's tabulated quadrupole moment Q (Stone, IAEA, INDC(NDS)-0833, 2021).", "The gradient at Pd is what is left of large parts that cancel. In our repeats of gradients over 0.3 × 10²¹ V/m² that passed our other checks, our DFT code's and VASP's sizes differed by over a quarter at 3 of 36 sites of Pd and 12 of 55 of Pt.", "In our tests on five metals of lanthanides with 4f in the core, each relaxed in both codes, our DFT code's and VASP's gradients at atoms other than the lanthanide and Pt differed by up to a quarter, and small ones and their asymmetries by more.", "Any hyperfine field from the 4f moments of Tb is left out.", "The remaining notes are on the crystal's structure and ground state.", "Tb is calculated as trivalent, with its 4f electrons held in the core, so their moment and levels are left out. Its PAW file is pslibrary's, regenerated with an added f projector that was set by agreement with VASP."], "caution": "Some of these results are doubtful; see the notes after them.", "values": {"sites": {"Tb": {"Vzz_1e21_V_per_m2": null}, "Pd": {"Vzz_1e21_V_per_m2": 14.9, "asymmetry": 0.33, "isotope": "105Pd", "quadrupole_coupling_size_MHz": 238, "highest_NQR_line_MHz": 69.9}, "Al": {"Vzz_1e21_V_per_m2": -1.18, "asymmetry": 0.52, "Vzz_axis": "at 59° to its shortest bond (to Pd)", "isotope": "27Al", "quadrupole_coupling_size_MHz": 4.19, "highest_NQR_line_MHz": 1.2}}}, "structure": {"cell": {"a": 6.909, "b": 4.446, "c": 7.742}, "sites": [["Tb", "4c", 0.0356, 0.25, 0.179], ["Pd", "4c", 0.2725, 0.25, 0.8811], ["Al", "4c", 0.1414, 0.25, 0.5622]], "relaxed_in": "r²SCAN", "starting_structure": "a calculated one from the Materials Project"}, "ground_state": {"method": "r²SCAN", "program": "our DFT code", "energy_above_hull_meV_per_atom": 0, "magnetic_order_without_4f_moments": "none"}, "notes_on_the_results": {"notes": ["In 10²¹ V/m², Vzz comes out as +10.7 (asymmetry 0.01) at Tb. That isn't given as a value, since the 4f electrons are frozen as a round shell, which leaves out their own gradient.", "By Löwdin's projections, Al's p orbital along the axis of Vzz holds 0.87 electrons, and the two across it 0.77 each on average. These counts move charge from anions to cations, so they compare only between sites with like neighbours, and to about 0.03 electron. In our tests an imbalance of under 0.2 electron followed the gradient poorly.", "At Pd, a coarser mesh of k-points may change the gradient by up to a quarter, or by 0.04 × 10²¹ V/m² where it is small."]}, "run_times": {"this_property": ["Our DFT code, r²SCAN single point with electric field gradients, 2 runs (12 atoms): 8 s (400 k-points) and 14 s (784 k-points) on 16 vCPUs (AMD EPYC).", "Our DFT code, r²SCAN single point (12 atoms, 400 k-points): 12 s on 16 vCPUs (AMD EPYC).", "Together these used 9.1 vCPU-minutes."]}}